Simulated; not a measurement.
{"formula": "Mn5C2", "space_group": "C2/c", "property": "relaxed structure and formation energy", "method": {"name": "r²SCAN", "program": "dft", "known_error": "On magnetic metals in our tests, it missed measured formation enthalpies by 0.08 eV per atom and volumes by 2% on average."}, "notes": ["A learned potential took the relaxation's first steps, and DFT finished it. No distortion of lower symmetry was looked for, except any that an order of spins or orbitals brings, so the crystal may be unstable against one.", "The hull is built from a list of measured and predicted phases of these elements, in the same method. Most of those were relaxed by a learned potential and then loosely by DFT, which in a few left the potential's cell as it was.", "In our tests the cohesive energies of 22 transition metals missed by 0.4 eV per atom on average, and a compound carries its elements' errors in proportion.", "The states at the Fermi level are averaged over about 0.1 eV.", "A label such as Mn1 counts that element's sites, in the structure's order.", "Our list of phases has no other structure of this formula, so none was compared.", "r²SCAN can give a metal moments that are too large, or that the real one lacks, and can choose the wrong order.", "r²SCAN's large moments on Mn made several metals' volumes over 5% too large in our tests."], "caution": "Some of these results are doubtful; see the notes after them.", "values": {"formation_energy_eV_per_atom": 0.002, "energy_above_hull_meV_per_atom": 78, "cohesive_energy_eV_per_atom": 4.48, "band_gap_eV": 0.0, "states_at_fermi_level_per_eV_per_atom": 0.37, "unenhanced_sommerfeld_coefficient_mJ_per_K2_per_mol_of_atoms": 0.87, "density_g_per_cm3": 6.85, "volume_Å3_per_atom": 10.34, "magnetic_order": "ferrimagnetic", "kind_of_order_is_decided_in_this_method": true, "net_moment_μB_per_formula_unit": 1.27, "dimensions_of_bonding": 3, "is_polar": false, "nearest_neighbours_Å": {"Mn–C": 2.04}, "neighbours": {"Mn1": "4 C (2 at 2.04 and 2 at 2.05 Å) and 10 Mn at 2.45 to 2.76 Å", "Mn2": "3 C (1 at 2.06, 1 at 2.08 and 1 at 2.66 Å, the nearest two 145° apart) and 12 Mn at 2.63 to 2.80 Å [1 more C at 2.94 Å]", "Mn3": "3 C (1 at 2.04, 1 at 2.05 and 1 at 2.48 Å, the nearest two 100° apart) and 11 Mn at 2.45 to 2.78 Å", "C": "8 Mn (6 at 2.04 to 2.08 and 2 at 2.48 to 2.66 Å)"}, "lowest_mixture_of_other_formulas": [{"formula": "Mn2C", "space_group": "Pnnm", "share_of_atoms": 0.643, "formation_energy_eV_per_atom": -0.077, "structure_is_by_analogy": true}, {"formula": "Mn4C", "space_group": "Pm-3m", "share_of_atoms": 0.357, "formation_energy_eV_per_atom": -0.076, "structure_is_from": "our own calculations"}], "energy_above_that_mixture_meV_per_atom": 78}, "measured": ["Measured at 298 K: a = 11.672 Å, b = 4.586 Å, c = 5.097 Å and β = 97.72° (Acta Chemica Scandinavica, 1991; COD 1559493). The relaxed volume is 7.1% larger. In the measured cell, the relaxed fractional coordinates put every atom within 0.19 Å of its measured place.", "Measured: density 7.36 g/cm³ (X-ray).", "Measured: volume 9.66 Å³/atom (298 K, diffraction)."], "structure": {"cell": {"a": 11.878, "b": 4.714, "c": 5.213, "beta": 97.23}, "sites": [["Mn", "4e", 0, 0.0834, 0.25], ["Mn", "8f", 0.1017, 0.4117, 0.9188], ["Mn", "8f", 0.2082, 0.0835, 0.3123], ["C", "8f", 0.104, 0.186, 0.5817]], "relaxed_in": "r²SCAN", "before_relaxation": {"source": "a measured one from the Crystallography Open Database", "space_group": "C2/c", "cell": {"a": 11.672, "b": 4.586, "c": 5.097, "beta": 97.72}, "sites": [["Mn", "4e", 0, 0.091, 0.25], ["Mn", "8f", 0.099, 0.407, 0.936], ["Mn", "8f", 0.222, 0.096, 0.3], ["C", "8f", 0.1123, 0.196, 0.5743]]}}, "notes_on_the_results": {"notes": ["Its volume ends 7% larger than in the measured structure from which it began, which is beyond the usual error.", "The formation energy is relative to antiferromagnetic δ-Mn (lower in r²SCAN than its usual form) and graphite."]}, "run_times": {"relaxation_and_ground_state": ["r²SCAN single point (14 atoms, 72 k-points, spin-polarised): 4.8 min on 4 vCPUs (AMD EPYC).", "r²SCAN single point, 77 runs: from 17 s (14 atoms, 384 k-points, spin-polarised, light settings) to 6.5 min (28 atoms, 192 k-points, spin-polarised, light settings) on 16 vCPUs, summing to 1.7 h.", "r²SCAN single point, 27 runs (14 atoms, 360 k-points, spin-polarised, light settings): 2.7 to 8.6 min each on 32 vCPUs, summing to 2.2 h.", "r²SCAN relaxation, 13 runs (spin-polarised): from 1.8 min (14 atoms, 280 k-points, 2 steps) to 24 min (14 atoms, 288 k-points, 15 steps) on 16 vCPUs, summing to 2.1 h.", "r²SCAN single point, with its SCF unconverged, 23 runs (14 atoms, 360 k-points, spin-polarised, light settings): 4.6 to 18 min each on 16 vCPUs, summing to 3.6 h.", "r²SCAN relaxation, with its SCF unconverged, 2 runs (14 atoms, 288 k-points, spin-polarised): 79 s and 4.0 min (1 step) on 16 vCPUs.", "r²SCAN single point with band energies (14 atoms, 720 k-points, bands at 418 k-points, spin-polarised): 64 s on 16 vCPUs (AMD EPYC).", "Together these used 191 vCPU-hours."]}}